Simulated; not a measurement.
{"formula": "Ba2PdO3", "space_group": "Immm", "property": "relaxed structure and formation energy", "method": {"name": "r²SCAN", "program": "dft", "known_error": "On oxides and halides in our tests, it missed measured formation enthalpies by 0.07 eV per atom and volumes by 1% on average. Its competing phases and elements may have used one too. Put on one zero, their energies agreed within 0.13 meV per atom in nine of ten, but about one magnetic run in fifty ended in another state."}, "notes": ["A learned potential took the relaxation's first steps, and DFT finished it. No distortion of lower symmetry was looked for, except any that an order of spins or orbitals brings, so the crystal may be unstable against one.", "The hull is built from a list of measured and predicted phases of these elements, in the same method. Most of those were relaxed by a learned potential and then loosely by DFT, which in a few left the potential's cell as it was.", "In our tests the cohesive energies of 22 transition metals missed by 0.4 eV per atom on average, and a compound carries its elements' errors in proportion.", "A label such as O1 counts that element's sites, in the structure's order.", "The formation energy is relative to bcc Ba, fcc Pd (ferromagnetic in r²SCAN, unlike the real metal; the moments lower that metal by about 10 meV per Pd atom) and O₂ molecules.", "Our list of phases has no other structure of this formula, so none was compared."], "caution": "Some of these results are doubtful; see the notes after them.", "values": {"formation_energy_eV_per_atom": -2.196, "energy_above_hull_meV_per_atom": 0, "cohesive_energy_eV_per_atom": 4.98, "band_gap_eV": 0.29, "gap_is_direct": false, "least_direct_gap_eV": 0.81, "density_g_per_cm3": 6.78, "volume_Å3_per_atom": 17.5, "magnetic_order": "none", "dimensions_of_bonding": 3, "is_polar": false, "nearest_neighbours_Å": {"Pd–O": 2.05, "Ba–O": 2.66}, "neighbours": {"Ba": "7 O (1 at 2.66, 2 at 2.73 and 4 at 2.81 Å)", "Pd": "4 O (2 at 2.05 and 2 at 2.06 Å) [PdO₄ square]", "O1": "2 Pd at 2.05 Å (180° apart) and 4 Ba at 2.73 Å", "O2": "1 Pd at 2.06 Å and 5 Ba (1 at 2.66 and 4 at 2.81 Å)"}, "shortest_distances_of_other_pairs_Å": {"Ba–Pd": 3.41, "Ba–Ba": 3.85, "Pd–Pd": 3.85}, "lowest_mixture_of_other_formulas": [{"formula": "BaPdO2", "space_group": "Pnma", "share_of_atoms": 0.667, "formation_energy_eV_per_atom": -1.825, "structure_is_from": "our own calculations"}, {"formula": "BaO", "space_group": "Fm-3m", "share_of_atoms": 0.333, "formation_energy_eV_per_atom": -2.759, "structure_is_from": "the Materials Project"}], "energy_above_that_mixture_meV_per_atom": -59}, "measured": ["Measured at an unlisted temperature: a = 3.836 Å, b = 4.080 Å and c = 13.335 Å (European Journal of Solid State Inorganic Chemistry 25, 237, 1988; COD 1000071). The relaxed volume is 0.7% larger. In the measured cell, the relaxed fractional coordinates put every atom within 0.04 Å of its measured place.", "Measured: volume 17.39 Å³/atom (diffraction)."], "structure": {"cell": {"a": 3.847, "b": 4.102, "c": 13.313}, "sites": [["Ba", "4i", 0, 0, 0.3546], ["Pd", "2a", 0, 0, 0], ["O", "2d", 0.5, 0, 0.5], ["O", "4i", 0, 0, 0.1546]], "relaxed_in": "r²SCAN", "before_relaxation": {"source": "a measured one from the Crystallography Open Database", "space_group": "Immm", "cell": {"a": 3.836, "b": 4.08, "c": 13.335}, "sites": [["Ba", "4i", 0, 0, 0.3539], ["Pd", "2a", 0, 0, 0], ["O", "2d", 0.5, 0, 0.5], ["O", "4i", 0, 0, 0.1519]]}}, "notes_on_the_results": {"notes": ["With a gap as narrow as this crystal's, r²SCAN can put the wrong valley lowest, as it does in Ge.", "Through its 7 O, Ba shares faces with 2 Ba, edges with 7 Ba and 4 Pd, and corners with 6 Ba and 1 Pd. Through its 4 O, Pd shares edges with 8 Ba, and corners with 2 Ba and 2 Pd (Pd–O–Pd 180°).", "The relaxed crystal is itself among the listed phases, one from the Materials Project, and the Materials Project or the COD lists a sample in its space group.", "No moments survive from a start with parallel spins.", "The band gap is indirect, from the zone-boundary point k = (0.5, 0.5, 0) to the zone-boundary point k = (0, 0, 1). The least direct gap lies at the zone-boundary point k = (0, 0, 1). Here k is in the reciprocal axes of the conventional cell.", "In r²SCAN, a gap as narrow as this crystal's is often half the real one, or less."]}, "run_times": {"relaxation_and_ground_state": ["r²SCAN single point, 5 runs (6 atoms): from 3 s (144 k-points, light settings) to 14 s (480 k-points) on 4 vCPUs, summing to 31 s.", "r²SCAN relaxation (6 atoms, 200 k-points, 4 steps): 6 s on 4 vCPUs (Intel Xeon 6975P-C).", "r²SCAN single point with band energies, 3 runs (6 atoms, 240 k-points): from 6 s (bands at 15 k-points) to 13 s (bands at 221 k-points) on 4 vCPUs (AMD EPYC), summing to 26 s.", "Together these used 4.2 vCPU-minutes."]}}